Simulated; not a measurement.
{"formula": "TiOBr", "space_group": "Pmmn", "property": "relaxed structure and ground state", "method": {"name": "r²SCAN+rVV10", "program": "dft", "in_general": "The crystal is relaxed with density functional theory in a plane-wave PAW code, using r²SCAN+rVV10, with spin. That is r²SCAN, a meta-GGA functional, with the nonlocal rVV10 term for dispersion forces. DFT starts from a learned potential's guess (PET-MAD or PET-OMat) where that lies near the starting structure, and from the starting structure too where the guess goes far. A few collinear magnetic orders are tried wherever a moment survives, and the relaxation keeps the starting symmetry unless such an order lowers it. All this is at 0 K, for perfectly ordered crystals, without zero-point energy, spin–orbit coupling or a Hubbard U."}, "caution": "Some of these results are doubtful; see the notes after them.", "values": {"volume_Å3_per_atom": 18.6, "density_g_per_cm3": 4.28, "formation_energy_eV_per_atom": -2.418, "cohesive_energy_eV_per_atom": 5.5, "band_gap_eV": 0.28, "least_direct_gap_eV": 0.34, "magnetic_order": "antiferromagnetic", "net_spin_moment_μB_per_formula_unit": 0.0, "largest_atomic_spin_moment_μB": 0.65}, "structure": {"origin_choice": 2, "cell": {"a": 3.485, "b": 3.765, "c": 8.505}, "sites": [["Ti", "2a", 0.25, 0.25, 0.1109], ["O", "2b", 0.25, 0.75, 0.0513], ["Br", "2b", 0.25, 0.75, 0.671]], "relaxed_in": "r²SCAN+rVV10", "starting_structure": "a measured one from the Crystallography Open Database", "before_relaxation": {"space_group": "Pmmn", "origin_choice": 2, "cell": {"a": 3.487, "b": 3.787, "c": 8.529}, "sites": [["Ti", "2a", 0.25, 0.25, 0.1108], ["O", "2b", 0.25, 0.75, 0.055], ["Br", "2b", 0.25, 0.75, 0.672]]}}, "measured": ["Measured at an unlisted temperature: a = 3.487 Å, b = 3.787 Å and c = 8.529 Å (Zeitschrift für anorganische und allgemeine Chemie 387, 137, 1972; COD 1523160). The relaxed volume is 0.9% smaller. In the measured cell, the relaxed fractional coordinates put every atom within 0.04 Å of its measured place."], "notes_on_the_results": {"notes": ["Relaxed TiOBr: space group Pmmn, 6 atoms in the primitive cell, 18.60 Å³ per atom, 4.28 g/cm³", "Neighbours: Ti has 4 O (2 at 1.95 and 2 at 2.22 Å, the nearest two 150° apart) and 2 Br at 2.55 Å [TiO₄Br₂ octahedron, uneven bonds, angles 81 to 103°]. O has 4 Ti (2 at 1.95 and 2 at 2.22 Å, the nearest two 150° apart). Br has 2 Ti at 2.55 Å (86° apart). The shortest Ti–Ti distance is 3.18 Å.", "The strongest bonds, judged by their lengths, form layers, and the shortest contact between those is Br–Br at 3.88 Å.", "DFT ends in this structure from the starting structure. From a learned potential's guess it ends in another form, which isn't clearly lower.", "Formation energy: −2.418 eV per atom, from ω-Ti (space group P6/mmm, lower in r²SCAN+rVV10 than its usual form), O₂ molecules and solid Br₂ (space group Cmce).", "Magnetism: antiferromagnetic, with no net moment. Spins are opposed in half of the Ti–Ti pairs at 3.18 Å and in all at 3.49 Å. The spins form alternating (102) layers, 2.7 Å apart. The pairs that O bridges at over 140° are Ti–O–Ti at 3.77 Å (150°), all parallel. The moments within atomic spheres, whose radii are about 0.4 of each atom's shortest bond and so grow with it, are Ti ±0.65 μB.", "This is the lowest state found from ten collinear starts. On the structure relaxed from parallel spins, rougher runs with fewer k-points give the states these energies in meV per Ti, by the share of Ti–Ti pairs that are opposed: this order (half at 3.16 Å, all at 3.54 Å, none at 3.77 Å and 1/3 at 7.07 Å), −4.8; half at 3.16 Å, all at 3.54 Å, half at 3.77 Å and 1/3 at 7.07 Å, −4.3; half at 3.16 Å, all at 3.54 Å, all at 3.77 Å and 1/3 at 7.07 Å, −3.1; 1/4 at 3.16 Å, half at 3.54 Å, half at 3.77 Å and 5/6 at 7.07 Å, −1.9; parallel, 0. With each relaxed and with the full k-points, this state lies 13.6 meV per Ti below parallel spins. The list leaves out further states, from +0.4 up.", "Band gap (r²SCAN+rVV10): 0.28 eV, indirect. The least direct gap is 0.34 eV. That is in the zone of the magnetic cell, which is twice as large as the crystal's primitive cell and folds its bands."]}, "run_times": {"this_calculation": ["r²SCAN+rVV10 single point, 23 runs: from 4 s (6 atoms, 168 k-points, light settings) to 10 s (12 atoms, 84 k-points, spin-polarised, light settings) on 4 vCPUs (AMD EPYC), summing to 2.4 min.", "r²SCAN+rVV10 single point, 9 runs (spin-polarised, light settings): from 5 s (12 atoms, 90 k-points) to 15 s (24 atoms, 48 k-points) on 16 vCPUs, summing to 73 s.", "r²SCAN+rVV10 relaxation, 14 runs: from 5 s (6 atoms, 336 k-points, 6 steps) to 33 s (6 atoms, 792 k-points, spin-polarised, 6 steps) on 16 vCPUs, summing to 3.9 min.", "r²SCAN+rVV10 single point with band energies, 3 runs (12 atoms, 396 k-points, spin-polarised): from 14 s (bands at 11 k-points) to 34 s (bands at 169 k-points) on 16 vCPUs, summing to 63 s.", "Together these used 1.8 vCPU-hours."]}}